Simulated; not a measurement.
{"formula": "Tl2HgPdF6", "space_group": "Fm-3m", "property": "electric field gradients and quadrupole couplings", "method": {"name": "r²SCAN", "program": "dft", "known_error": "In our tests on 74 crystals, none a known magnet or with a U, 83 quadrupole couplings lay typically 10% from the measured ones, but small ones can be far off, and in four salts with nearly degenerate d orbitals Fe's Mössbauer splittings were mostly 1.6 to 3 times too large."}, "notes": ["The gradients are for atoms at rest. Vzz is the tensor's principal value of largest size.", "Spin–orbit coupling is left out, which can move the gradients at and beside Tl and Hg. In our tests it moved some heavy elements' by next to nothing, and Bi's in Bi₂Se₃ by over half.", "We haven't compared a gradient at Tl with measurement, so the known error doesn't cover it.", "The remaining notes are on the crystal's structure and ground state.", "r²SCAN can choose the wrong magnetic order, or give one to a crystal that really has none."], "caution": "The crystal's structure or ground state is in some doubt; see the notes after the results.", "values": {"sites": {"Tl": {"Vzz_1e21_V_per_m2": -0.25, "asymmetry": 0.0}, "Hg": {"Vzz_1e21_V_per_m2": null}, "Pd": {"Vzz_1e21_V_per_m2": null}, "F": {"Vzz_1e21_V_per_m2": 12.9, "asymmetry": 0.0, "Vzz_axis": "along ⟨100⟩ (along its bonds to Hg and Pd)"}}}, "structure": {"cell": {"a": 8.831}, "sites": [["Tl", "8c", 0.25, 0.25, 0.25], ["Hg", "4a", 0, 0, 0], ["Pd", "4b", 0.5, 0.5, 0.5], ["F", "24e", 0.2573, 0, 0]], "relaxed_in": "r²SCAN", "starting_structure": "a calculated one from the Open Quantum Materials Database"}, "ground_state": {"method": "r²SCAN", "program": "dft", "energy_above_hull_meV_per_atom": 37, "magnetic_order": "antiferromagnetic"}, "notes_on_the_results": {"notes": ["In 10²¹ V/m², Vzz comes out as −0.82 (asymmetry 0.00) at Hg. That isn't given as a value, since this run lacks the harder PAW data that we use for that element.", "In 10²¹ V/m², Vzz comes out as +0.58 (asymmetry 0.00) at Pd. That isn't given as a value, since it's what is left of large parts that cancel, on which our codes have disagreed.", "Among the atoms of F, Vzz lies along 3 different directions.", "By Löwdin's projections, F's p orbital along the axis of Vzz holds 1.78 electrons, and the two across it 1.94 each on average. These counts move charge from anions to cations, so they compare only between sites with like neighbours, and to about 0.03 electron. In our tests an imbalance of under 0.2 electron followed the gradient poorly.", "The gradients are those of the magnetic state, whose order, uneven filling of the orbitals or slight distortion can give a site a gradient or an asymmetry that the structure's symmetry forbids. Where it makes a site's atoms differ, the largest is given. Vzz runs from +11.9 to +12.9 at F.", "The remaining notes are on the crystal's structure and ground state.", "In its magnetic order, a distortion strains the crystal by up to 0.5%, which is averaged out in the structure that is given.", "Without a U, the gap in r²SCAN of a compound with moments on an open d shell can be several times too narrow."]}, "run_times": {"this_property": ["r²SCAN single point with electric field gradients (20 atoms, 108 k-points, spin-polarised): 21 s on 16 vCPUs (Intel Xeon).", "r²SCAN single point (20 atoms, 108 k-points, spin-polarised): 21 s on 16 vCPUs (Intel Xeon).", "Together these used 11 vCPU-minutes."]}}